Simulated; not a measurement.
{"formula": "AgCuGa2Te2Se2", "space_group": "C2", "property": "point defect", "of": {"defect": "Ag vacancy"}, "method": {"name": "r²SCAN+rVV10 supercell at one k-point, searched from several starting structures in PBEsol, corrected for its size, and set against HSE06's band edges", "program": "VASP 6.6.1, with our DFT code for the band edges and the permittivity, and pydefect 0.10.1 for the correction", "known_error": "This sort of defect wasn't checked systematically, but donors' levels deeper than 0.1 eV were 0.4 eV from measured ones on average, and anion vacancies' 0.6 eV; formation energies were 0.5 eV off for Schottky and Frenkel pairs, nearly all in halides, and a like calculation of neutral oxygen vacancies was 0.8 eV off."}, "notes": ["Charges from +1 to −1 were calculated, in a supercell of 48 atoms whose images lie 11.1 Å apart. There, at one mean-value k-point, away from Γ, VASP relaxed six defect structures with PBEsol, and then, with r²SCAN+rVV10, the best at each charge that the defect held. A relaxation stops, often at its first step in the second functional, once it is predicted to gain under 4 meV more in the first or 8 meV in the second, and that gain is counted. One that runs out of steps may have up to 50 meV left. The size correction (after Kumagai and Oba) uses a static permittivity of 12.0 to 12.6 by axis.", "The remaining notes are on the crystal's structure and ground state.", "r²SCAN+rVV10 puts Cu's and Ag's filled d levels too high, so such a compound's gap is typically 0.6 to 1.1 eV too narrow, and can close.", "With spin–orbit coupling a gap in r²SCAN+rVV10 is usually too narrow, so it needn't be nearer the real one than the gap without."], "caution": "Some of these results are doubtful; see the notes after them.", "structure": {"cell": {"a": 8.38, "b": 11.56, "c": 5.911, "beta": 134.21}, "sites": [["Ag", "2a", 0, 0, 0], ["Cu", "2b", 0, 0.7792, 0.5], ["Ga", "2a", 0, 0.5096, 0], ["Ga", "2b", 0, 0.2717, 0.5], ["Te", "4c", 0.2378, 0.6477, 0.9853], ["Se", "4c", 0.2315, 0.3855, 0.466]], "relaxed_in": "r²SCAN+rVV10", "starting_structure": "a calculated one from the Materials Project"}, "values": {"host_band_gap_eV": 1.19, "stable_charges": [0, -1], "transition_levels": [{"charges": "0/-1", "above_valence_band_eV": 0.04, "below_conduction_band_eV": 1.15, "kind": "shallow acceptor"}], "formation_energy_with_fermi_level_at_valence_band_top_eV": {"0": 0.46, "-1": 0.51}, "formation_energy_with_fermi_level_in_mid_gap_eV": -0.09, "growth_for_these_energies": {"favours_the_defect": "most", "chemical_potentials_from_elements_at_0_K_eV": {"Ag": -0.19}, "in_equilibrium_with": ["the phases into which the crystal would decompose, in its place", "elemental Te", "solid AgGaTe₂ from the Materials Project", "solid CuGaSe₂ from the Materials Project", "solid CuGaTe₂ from the Materials Project", "solid Ga₂TeSe₂ from the Materials Project"]}, "opposite_growth": {"chemical_potentials_from_elements_at_0_K_eV": {"Ag": 0.0}, "in_equilibrium_with": ["the phases into which the crystal would decompose, in its place", "elemental Ag"], "adds_to_formation_energy_eV": 0.19}}, "ground_state": {"method": "r²SCAN+rVV10", "program": "our DFT code", "energy_above_hull_meV_per_atom": 34, "magnetic_order": "none"}, "notes_on_the_results": {"notes": ["Aligned by the mean electrostatic potential, HSE06's valence-band top lies 0.37 eV below r²SCAN+rVV10's, and its conduction-band bottom 0.23 eV above r²SCAN+rVV10's, whose gap is 0.59 eV with the supercell's settings. These values leave out spin–orbit coupling, which narrows the ground state's gap by 0.12 eV. Unless it is said below, a deep level stays put while those edges move, so its depth changes by that edge's shift.", "The level (0/−1) is shallow: no deeper state of its hole was found by a search that began in PBEsol, and a hydrogen-like model with a calculated band mass of 0.51 free-electron masses binds it by roughly 0.045 eV.", "At a charge of −1, its 2 nearest Se (at first 2.62 Å away) move about 0.15 Å inwards, and its 2 nearest Te (at first 2.74 Å away) move about 0.3 Å inwards.", "These energies put the crystal 34 meV per atom above its competing phases of other formulas, so it is taken as level with them, which narrows the chemical potentials' range or fixes them.", "With the Fermi level less than 0.69 eV below the conduction-band bottom its energy is below zero, so it would form until it had pushed the Fermi level back."]}, "run_times": {"this_property": ["Our DFT code, r²SCAN single point, 2 runs (8 atoms): 11 s (48 k-points) and 45 s (200 k-points) on 4 vCPUs (Intel Xeon).", "Our DFT code, r²SCAN single point with band energies, 3 runs (8 atoms): from 13 s (112 k-points, bands at 4 k-points) to 39 s (120 k-points, bands at 180 k-points) on 4 vCPUs, summing to 75 s.", "Our DFT code, HSE06 single point with band energies (8 atoms, 75 k-points, bands at 2 k-points): 1.9 min on 16 vCPUs (Intel Xeon 6975P-C).", "Our DFT code, r²SCAN DFPT Γ-point phonons, permittivity and Born charges with their ground state (8 atoms, 200 k-points, further k-points of its own for the field's response): 2.9 min on 16 vCPUs (AMD EPYC).", "pydefect, finite-size charge corrections, 5 runs: 2 to 3 s each on 4 vCPUs, summing to 11 s.", "Its runs, timed or not, include those on the perfect crystal, and any on an element, but not those behind its hull of competing phases."]}}